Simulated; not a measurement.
{"formula": "Ca2AuZn", "space_group": "P2_1/m", "property": "Mössbauer parameters", "of": {"nucleus": "197Au"}, "method": {"name": "r²SCAN", "program": "dft", "known_error": "Those of linear gold(I) were 11 to 38% too small, and those of square-planar gold(III) up to 1.9 mm/s off, most of all where the measured one is near zero."}, "notes": ["Spin–orbit coupling is left out, which can move the gradients at and beside Au. In our tests it moved some heavy elements' by next to nothing, and Bi's in Bi₂Se₃ by over half.", "Where the asymmetry is near 1, the signs and Vzz's axis say little.", "The line was fitted to shifts from −1.47 to +2.45 mm/s, so one outside that range may be further off."], "values": {"sites": {"Au": {"isomer_shift_mm_per_s": null, "quadrupole_splitting_mm_per_s": 1.61, "Vzz_1e21_V_per_m2": 13.4, "asymmetry": 0.93, "Vzz_axis": "along c"}}}, "structure": {"cell": {"a": 5.927, "b": 4.43, "c": 8.372, "beta": 110.89}, "sites": [["Ca", "2e", 0.2067, 0.25, 0.4308], ["Ca", "2e", 0.2178, 0.25, 0.9251], ["Au", "2e", 0.6288, 0.25, 0.2839], ["Zn", "2e", 0.6376, 0.25, 0.7818]], "relaxed_in": "r²SCAN", "starting_structure": "a calculated one from the Alexandria database"}, "ground_state": {"method": "r²SCAN", "program": "dft", "energy_above_hull_meV_per_atom": 21, "magnetic_order": "none"}, "notes_on_the_results": {"notes": ["The parameters are for atoms at rest. Velocities are for the γ ray of 77.3 keV. The splitting has the sign of eQVzz, for the ground level's tabulated quadrupole moment Q of +547 mb (Stone, IAEA, INDC(NDS)-0833, 2021).", "At Au the isomer shift comes out as +6.26 mm/s.", "By Löwdin's projections in the DFT code, Au's d orbitals hold 9.71 electrons, and dxy + dx²−y² − (dxz + dyz)/2 − dz² is −0.01, with z along the axis of Vzz. These counts move charge from anions to cations, so they compare only between sites with like neighbours, and to about 0.03 electron. A positive imbalance makes Vzz more positive, but uneven p orbitals, which aren't counted, often outweigh it.", "The isomer shift is against a source in Pt, from the density at the nucleus by a straight line that is fitted to the measured shifts of 12 sites. It misses those by nearly a fifth of their range, so the shift isn't given as a value."]}, "run_times": {"this_property": ["r²SCAN single point with electric field gradients (8 atoms, 1,920 k-points): 2.6 min on 16 vCPUs (Intel Xeon).", "r²SCAN single point with electric field gradients on a coarser k-mesh as a check (8 atoms, 968 k-points): 1.9 min on 4 vCPUs (Intel Xeon).", "r²SCAN single point (8 atoms, 490 k-points): 17 s on 16 vCPUs (AMD EPYC).", "Together these used 53 vCPU-minutes."]}}